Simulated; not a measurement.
{"formula": "Sr5Ag2F12", "space_group": "C2/m", "property": "effective masses", "method": {"name": "r²SCAN without spin–orbit coupling or phonons, as the bare bands' conductivity masses, averaged over each edge's carriers at 300 K", "program": "The DFT code and BoltzTraP2 26.3.1", "known_error": "We have no test on bands as narrow as its holes', whose masses depend strongly on the functional, and whose real carriers often hop as small polarons, while in our tests the electrons' masses of 12 semiconductors were 8% off HSE06's."}, "notes": ["A carrier's mass is the harmonic mean over directions.", "The distance to the next band is the least at one k-point, among the states within 0.1 eV of the edge.", "A density-of-states mass gives the effective density of states at 300 K, and can lie under the conductivity mass where a band isn't parabolic.", "Values are capped at 50 mₑ. A heavier mass is only rough, and the interpolation's noise can make it far too light.", "The remaining notes are on the crystal's structure and ground state.", "r²SCAN puts Cu's and Ag's filled d levels too high, so such a compound's gap is typically 1 to 2 eV too narrow, and can close."], "values": {"electron_mass_mₑ": 0.72, "electron_masses_by_direction_mₑ": {"along b": 0.67, "at 18° from a": 0.71, "at 18° from the normal to the ab plane": 0.77}, "electron_density_of_states_mass_mₑ": 0.7, "effective_density_of_conduction_states_at_300_K_per_cm3": 1.5e+19, "conduction_bottom_at": "Γ", "distance_to_the_next_conduction_band_eV": 2.23, "hole_mass_mₑ": 22, "hole_masses_by_direction_mₑ": {"along b": 8.3, "along a": "over 50", "normal to the ab plane": "over 50"}, "hole_density_of_states_mass_mₑ": 14, "effective_density_of_valence_states_at_300_K_per_cm3": 1.4e+21, "valence_top_at": "Γ", "distance_to_the_next_valence_band_eV": 0.0}, "structure": {"cell": {"a": 13.628, "b": 6.049, "c": 8.15, "beta": 107.98}, "sites": [["Ag", "4g", 0, 0.2253, 0], ["Sr", "2c", 0, 0, 0.5], ["Sr", "4i", 0.309, 0, 0.652], ["Sr", "4i", 0.3213, 0, 0.159], ["F", "4i", 0.0568, 0, 0.8018], ["F", "4i", 0.4943, 0, 0.7629], ["F", "8j", 0.1566, 0.2507, 0.5638], ["F", "8j", 0.183, 0.2694, 0.1023]], "relaxed_in": "r²SCAN", "starting_structure": "a calculated one from the Alexandria database"}, "ground_state": {"method": "r²SCAN", "program": "dft", "energy_above_hull_meV_per_atom": 105, "magnetic_order": "none"}, "notes_on_the_results": {"notes": ["Holes, whose edge lies at Γ: 8.27 mₑ along b, 59 along a and 1800 normal to the ab plane, with a harmonic mean of 21.7. Their density-of-states mass, with all bands and valleys, is 14.3 mₑ. At the edge's own wavevector, the next band lies 0.19 eV lower. Among the states within 0.1 eV of the edge, that vertical distance falls to zero."]}, "run_times": {"this_property": ["r²SCAN single point with band energies, 5 runs (19 atoms, 36 k-points): from 10 s (bands at 58 k-points) to 20 s (bands at 320 k-points) on 16 vCPUs (AMD EPYC), summing to 77 s.", "BoltzTraP2, band interpolation and Boltzmann transport (19 atoms, 6 bands, 289 irreducible k-points): 5 s on 4 vCPUs (AMD EPYC).", "Together these used 21 vCPU-minutes."]}}